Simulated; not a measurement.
{"formula": "PbH4Se", "space_group": "Cmcm", "property": "spin–orbit splittings at the band edges", "method": {"name": "r²SCAN with spin–orbit coupling", "program": "dft", "known_error": "In our tests on 11 semiconductors with no atom heavier than tellurium, r²SCAN's split-off energies were typically 5% under the measured ones (in Carrier and Wei, arXiv:cond-mat/0403409), while its gaps are usually too narrow, and its spin splittings have had only one test against measurement (Sakano et al., arXiv:1205.3005)."}, "notes": ["The bands, and so the gap, were made self-consistent with spin–orbit coupling, with no atom moved.", "The crystal has an inversion, which with time reversal keeps every level twofold, so no band's spins are split.", "Coordinates of k are in the reciprocal axes of the conventional cell.", "The remaining notes are on the crystal's structure and ground state.", "The gap in r²SCAN+rVV10 is typically 20 to 30% too narrow, by our tests.", "With spin–orbit coupling a gap in r²SCAN+rVV10 is usually too narrow, so it needn't be nearer the real one than the gap without."], "values": {"r²SCAN_gap_without_the_coupling_eV": 2.46, "r²SCAN_gap_with_the_coupling_eV": 1.87, "valence_top_at": "near k = (0, 0, 0.15)", "conduction_bottom_at": "near k = (0.34, 0.01, 0)", "valence_spin_splitting_meV": 0, "valence_spin_splitting_coefficient_α_eV_Å": 0, "conduction_spin_splitting_meV": 0, "conduction_spin_splitting_coefficient_α_eV_Å": 0}, "structure": {"cell": {"a": 6.153, "b": 15.952, "c": 4.177}, "sites": [["Pb", "4c", 0, 0.1833, 0.25], ["H", "8g", 0.204, 0.426, 0.25], ["H", "8g", 0.2132, 0.9602, 0.25], ["Se", "4c", 0, 0.6991, 0.25]], "relaxed_in": "r²SCAN+rVV10", "starting_structure": "a calculated one from the Alexandria database"}, "ground_state": {"method": "r²SCAN+rVV10", "program": "dft", "energy_above_hull_meV_per_atom": 65, "magnetic_order": "none"}, "notes_on_the_results": {"notes": ["Without the coupling, neither edge is a threefold level that lies clear of the other bands, so no split-off energy is given."]}, "run_times": {"this_property": ["r²SCAN single point, 2 runs (12 atoms): 8 s (48 k-points) and 12 s (192 k-points) on 4 vCPUs (Intel Xeon).", "r²SCAN single point with band energies, 6 runs (12 atoms, 48 k-points): from 8 s (bands at 7 k-points) to 21 s (bands at 79 k-points) on 4 vCPUs (Intel Xeon), summing to 89 s.", "r²SCAN+SOC single point with band energies (12 atoms, 48 k-points, with a search for the band edges over many further k-points): 5 s on 16 vCPUs (AMD EPYC).", "Together these used 8.6 vCPU-minutes."]}}